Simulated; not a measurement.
{"formula": "CaCrP2O7", "space_group": "P-1", "property": "surface energy and band edges", "of": {"face": "(1 0 0)", "termination": "O, with O at 0.25 Å, O at 0.35 Å and Ca at 0.65 Å beneath it as cut"}, "method": {"name": "r²SCAN+U (U = 1 eV on Cr) on a slab, with HSE06 for the band edges that are marked so", "program": "dft", "known_error": "Magnets with a gap are untested, and on ten faces of other crystals ionisation energies were on average 0.8 eV too low in r²SCAN and 0.4 eV off in HSE06, and up to 1.7 and 1.1 too low. No slab in those tests had a U."}, "notes": ["The slab was started in the crystal's magnetic order, and no other was tried at the face.", "The band edges are the crystal's own, and leave out the face's states in the gap.", "The moments are sizes, for each element's outermost atoms, however deep those lie. Each is within a sphere whose radius is about 0.4 of its atom's shortest bond, so a change in that bond at the face changes the value by that alone.", "The cut breaks 8.8 Ca–O (2.39 to 2.80 Å) and 4.4 Cr–O (2.02 Å) bonds per nm², for the two new faces together.", "The slab is bare and stoichiometric. A learned potential (PET-OMat) chose its cut and starting positions, from which r²SCAN+U relaxed it, with its middle held. A reconstruction may have been missed.", "The remaining notes are on the crystal's structure and ground state.", "In our tests on oxides, the gap in r²SCAN with a U missed measured ones by 0.5 eV on average, and was about as often too wide as too narrow.", "r²SCAN+U can choose the wrong magnetic order, or give one to a crystal that really has none."], "caution": "Some of these results are doubtful; see the notes after them.", "values": {"surface_energy_J_per_m2": 0.63, "ionisation_energy_eV": 5.47, "electron_affinity_eV": 2.83, "ionisation_energy_hse06_eV": 6.31, "electron_affinity_hse06_eV": 1.83, "gap_at_face_eV": 1.3, "filled_surface_states_above_valence_top_eV": 0.42, "empty_surface_states_below_conduction_bottom_eV": 0.92, "tensile_surface_stress_averaged_over_directions_N_per_m": 2.4, "outer_atoms_move_out_from_slab_middle_A": {"O": -0.1}, "moment_within_spheres_of_topmost_atoms_μB": {"Cr": 3.13}, "their_moment_within_spheres_in_the_crystal_μB": {"Cr": 3.11}}, "structure": {"cell": {"a": 6.239, "b": 6.467, "c": 7.058, "alpha": 82.7, "beta": 88.43, "gamma": 68.1}, "sites": [["Ca", "2i", 0.2152, 0.2637, 0.3829], ["Cr", "2i", 0.2309, 0.8855, 0.836], ["P", "2i", 0.2638, 0.7747, 0.3739], ["P", "2i", 0.3319, 0.3493, 0.8822], ["O", "2i", 0.103, 0.988, 0.2534], ["O", "2i", 0.1458, 0.6207, 0.4585], ["O", "2i", 0.1639, 0.5911, 0.8713], ["O", "2i", 0.2477, 0.1986, 0.7831], ["O", "2i", 0.3865, 0.8498, 0.5186], ["O", "2i", 0.4257, 0.2486, 0.0852], ["O", "2i", 0.4479, 0.6307, 0.2345]], "relaxed_in": "r²SCAN+U (U = 1 eV on Cr)", "starting_structure": "a measured one from the Crystallography Open Database", "slab": {"atoms": 132, "thickness_A": 17.4, "surface_cell": {"a": 6.47, "b": 14.12, "gamma": 82.7}}}, "ground_state": {"method": "r²SCAN+U", "program": "dft", "energy_above_hull_meV_per_atom": 15, "magnetic_order": "antiferromagnetic"}, "notes_on_the_results": {"notes": ["In HSE06 the crystal and the slab may have their open shells in different states, so its band edges are less sure.", "In the slab's middle, the orbitals that have a U started from the crystal's own filling. Near its faces they went on from a thinner slab's, which had started from that too. The free atoms were slightly shaken. Some or all of the outer Cr ions ended in another filling than the crystal's. The outer ions' other fillings weren't searched, and one may lie lower."]}, "run_times": {"this_property": ["The learned potential PET-OMat, first guess at the structure, which DFT may not use (44 atoms): 12 s on 4 vCPUs (AMD EPYC).", "The learned potential PET-OMat, screening and relaxations of candidate slabs, 4 runs: from 2.8 min (at most 96 atoms, 1 face) to 16 min (at most 200 atoms, 12 faces) on 16 vCPUs (Intel Xeon), summing to 28 min.", "r²SCAN+U relaxation in a fixed cell, 9 runs (spin-polarised): from 1.8 min (44 atoms, 32 k-points, 7 steps) to 8.6 min (220 atoms, 3 k-points, cell with vacuum, 7 steps) on 16 vCPUs (AMD EPYC), summing to 34 min.", "r²SCAN+U single point, 12 runs (spin-polarised): from 20 s (44 atoms, 4 k-points, cell with vacuum) to 12 min (220 atoms, 8 k-points, cell with vacuum) on 16 vCPUs (AMD EPYC), summing to 27 min.", "r²SCAN+U single point with band energies, 4 runs (spin-polarised): from 19 s (44 atoms, 18 k-points, bands at 1 k-point) to 20 min (220 atoms, 8 k-points, bands at 11 k-points, cell with vacuum) on 16 vCPUs (AMD EPYC), summing to 34 min.", "HSE06 single point with band energies (44 atoms, 18 k-points, bands at 1 k-point, spin-polarised): 77 s on 32 vCPUs (AMD EPYC).", "HSE06 single point, 2 runs (2 k-points, spin-polarised, cell with vacuum): 19 min (88 atoms) and 3.4 h (132 atoms) on 32 vCPUs.", "HSE06 single point (44 atoms, 4 k-points, spin-polarised, cell with vacuum): 16 min on 16 vCPUs (AMD EPYC).", "Together these used 159 vCPU-hours.", "These runs were for 3 cuts of its faces together."]}}